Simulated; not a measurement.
{"formula": "Cu3NbTe4", "space_group": "P-43m", "property": "point defect", "of": {"defect": "N on Te's site"}, "method": {"name": "HSE06 supercell at one k-point, with the atoms held where r²SCAN+rVV10 left them after a search in PBEsol, and corrected for its size", "program": "VASP 6.6.1, with our DFT code for the band gap and the permittivities, and pydefect 0.10.1 for the correction", "known_error": "Only two deep acceptors' levels were checked, which were 0.06 and 0.13 eV deeper than measured."}, "notes": ["Charges from +1 to −1 were calculated, in a supercell of 48 atoms whose images lie 10.2 Å apart. There, at one mean-value k-point, away from Γ, VASP relaxed eight defect structures with PBEsol, and then, with r²SCAN+rVV10, the best at each charge that the defect held. A relaxation stops, often at its first step in the second functional, once it is predicted to gain under 4 meV more in the first or 8 meV in the second, and that gain is counted. One that runs out of steps may have up to 50 meV left. The size correction (after Kumagai and Oba) uses a static permittivity of 9.8.", "Only the nearest neighbours are listed, so longer bonds may be left out.", "The remaining notes are on the crystal's structure and ground state.", "r²SCAN+rVV10 puts Cu's and Ag's filled d levels too high, so such a compound's gap is typically 0.6 to 1.1 eV too narrow, and can close."], "caution": "Some of these results are doubtful; see the notes after them.", "structure": {"cell": {"a": 5.906}, "sites": [["Cu", "3c", 0, 0.5, 0.5], ["Nb", "1b", 0.5, 0.5, 0.5], ["Te", "4e", 0.2408, 0.2408, 0.2408]], "relaxed_in": "r²SCAN+rVV10", "starting_structure": "a calculated one from the Materials Project"}, "values": {"host_band_gap_eV": 1.52, "stable_charges": [0, -1], "transition_levels": [{"charges": "0/-1", "above_valence_band_eV": null, "below_conduction_band_eV": null}]}, "ground_state": {"method": "r²SCAN+rVV10", "program": "our DFT code", "energy_above_hull_meV_per_atom": 0, "magnetic_order": "none"}, "notes_on_the_results": {"notes": ["VASP then ran HSE06 on two of the defect's structures and on the perfect cell, with the atoms held. Those are the states that were stable in r²SCAN or might become so, and the hybrid hasn't tested any other charge. The valence-band top is the perfect cell's highest level, moved by r²SCAN's step from its k-point to the true top, and the gap of 1.5 eV is HSE06's by our DFT code. These values leave out spin–orbit coupling, which narrows the ground state's gap by 0.08 eV.", "A carrier is widely spread in the hybrid. In so small a cell its exchange with itself and the size correction then make its level too deep, so that isn't settled. In our tests such acceptors came out 0.15 to 0.35 eV deeper than measured.", "As the Fermi level rises through the gap, the defect's charge goes from 0 to −1. (0/−1) isn't settled, and came out 0.27 eV above the valence-band top and 1.25 eV below the conduction-band bottom. No positive state was found to be stable in the gap.", "Counting from the valence-band top, the study from r²SCAN+rVV10's energies, in the same gap, has (0/−1) shallow, about 0.086 eV from the valence-band top by a hydrogen-like model.", "At a charge of −1, it has 1 Nb at 1.88 Å and 3 Cu at 2.06 Å, where Te had 3 Cu at 2.59 Å and 1 Nb at 2.65 Å, and lies 0.8 Å off the site. At a charge of 0, with one unpaired electron and 36% of the atoms' spin on two Te, two Cu, one N and one Nb, it has 1 Nb at 1.89 Å and 3 Cu at 2.04 Å, where Te had 3 Cu at 2.59 Å and 1 Nb at 2.65 Å, and lies 0.8 Å off the site.", "At a charge of 0, HSE06 leaves a force of 1.2 eV/Å, net of any in the perfect cell, on an atom, so that state might gain up to some tenths of an eV by relaxing. At a charge of 0 a carrier has a wide orbital, which in so small a cell gains up to 0.11 eV too much by exchange with itself, so it may be bound that much less."]}, "run_times": {"this_property": ["Our DFT code, r²SCAN single point, 2 runs (8 atoms): 13 s (256 k-points) and 15 s (54 k-points) on 4 vCPUs.", "Our DFT code, r²SCAN single point with band energies, 3 runs (8 atoms): from 7 s (54 k-points, bands at 19 k-points) to 11 s (5×5×5 k-mesh, bands at 4 k-points) on 4 vCPUs (Intel Xeon), summing to 26 s.", "Our DFT code, HSE06 single point with band energies (8 atoms, 5×5×5 k-mesh, bands at 5 k-points): 77 s on 16 vCPUs (AMD EPYC).", "Our DFT code, r²SCAN DFPT Γ-point phonons, permittivity and Born charges with their ground state (8 atoms, 5×5×5 k-mesh, further k-points of its own for the field's response): 90 s on 16 vCPUs (AMD EPYC).", "pydefect, finite-size charge corrections, 8 runs: 2 to 3 s each on 4 vCPUs, summing to 17 s.", "Its runs, timed or not, include those on the perfect crystal, and the semilocal search for the defect's structures."]}}